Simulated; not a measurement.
{"formula": "Mn2RhIr", "space_group": "I4/mmm", "property": "plasma frequency and Fermi velocity", "method": {"name": "r²SCAN", "program": "The DFT code and BoltzTraP2 26.3.1", "known_error": "In our tests on 28 metals, its plasma frequencies missed the measured ones by 13% in the median and were mostly too high, most of all in the magnets Fe and FeSn, at 1.7 and 2.6 times the measured."}, "notes": ["BoltzTraP2 interpolated the bands from 1176 irreducible k-points. The sums over the Fermi surface are at 300 K, without spin–orbit coupling. The plasma frequency is Drude's, unscreened. All electrons are taken to have one mean free path λ, which isn't calculated. Correlations that make electrons heavier are left out.", "These are the figures of the magnetic order that is given, and can change much with that order.", "The remaining notes are on the crystal's structure and ground state.", "r²SCAN can give a metal moments that are too large, or that the real one lacks, and can choose the wrong order.", "r²SCAN's large moments on Mn made several metals' volumes over 5% too large in our tests."], "caution": "The crystal's structure or ground state is in some doubt; see the notes after the results.", "structure": {"cell": {"a": 3.889, "c": 7.168}, "sites": [["Mn", "4d", 0, 0.5, 0.25], ["Rh", "2a", 0, 0, 0], ["Ir", "2b", 0, 0, 0.5]], "relaxed_in": "r²SCAN", "starting_structure": "a calculated one from the Materials Project"}, "values": {"plasma_frequency_eV": 4.78, "rms_fermi_velocity_1e5_m_per_s": 4.32, "resistivity_times_mean_free_path_1e-16_ohm_m2": 9.8, "lowest_plasma_frequency_eV": 3.76, "highest_plasma_frequency_eV": 5.22, "resistivity_times_mean_free_path_along_best_axis_1e-16_ohm_m2": 8.36, "resistivity_times_mean_free_path_along_worst_axis_1e-16_ohm_m2": 14.9}, "ground_state": {"method": "r²SCAN", "program": "dft", "energy_above_hull_meV_per_atom": 4, "magnetic_order": "antiferromagnetic"}, "notes_on_the_results": {"notes": ["The plasma frequency is 5.22 eV in the ab plane and 3.76 along c, with a root mean square of 4.78. On their own k-mesh, these sums have 0.64 states per eV and atom at the Fermi level.", "The resistivity times λ is 8.36 × 10⁻¹⁶ Ω m² in the ab plane and 14.9 along c, with a harmonic mean of 9.80.", "The remaining notes are on the crystal's structure and ground state.", "The crystal's relaxation began in space group Fm-3m with 4 atoms in the primitive cell, and didn't keep that symmetry.", "Against the structure on which the magnetic orders were first compared, the lowest one's relaxation strains the crystal by up to 17.0%."]}, "run_times": {"this_property": ["r²SCAN single point with band energies, 8 runs (8 atoms, 810 k-points, spin-polarised): from 7 s (bands at 75 k-points) to 22 s (bands at 588 k-points) on 16 vCPUs (AMD EPYC), summing to 2.2 min.", "BoltzTraP2, band interpolation and Boltzmann transport, 4 runs (8 atoms): from 6 s (14 bands, 75 irreducible k-points) to 19 s (18 bands, 1,176 irreducible k-points) on 4 vCPUs (AMD EPYC), summing to 42 s.", "Together these used 38 vCPU-minutes."]}}